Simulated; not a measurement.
{"formula": "C7H6BNO2", "space_group": "P2_1/c", "property": "refractive index and optical absorption", "method": {"name": "r²SCAN+rVV10 by independent particles, moved to HSE06's gap, without excitons, local fields, phonons or spin–orbit coupling", "program": "dft", "known_error": "In our tests on three crystals of molecules or rare-gas atoms the refractive index was 6 to 9% too high, partly because their relaxed cells are denser than the measured ones."}, "notes": ["Local fields, which are strong in a molecule or a molecular ion, would lower the index most along its bonds, and can halve the birefringence, though they hardly changed a carbonate's.", "The onsets rest on HSE06's gap, which is too narrow in such crystals, and leave out excitons, which lower a real edge and so take back much of that error, or reverse it. In our two tests, that gap lay 0.3 and 0.4 eV above the measured edge of absorption.", "The remaining notes are on the crystal's structure and ground state.", "In a crystal of molecules, the gap in r²SCAN+rVV10 was typically 35 to 45% narrower than by G₀W₀ in our tests."], "values": {"refractive_index_at_long_wavelengths": 1.8, "electronic_permittivity": 3.23, "refractive_index_at_589_nm": 1.85, "refractive_index_at_589_nm_by_polarisation": {"at 24° from a": 1.53, "along b": 1.88, "at 25° from c": 2.09}, "birefringence_at_long_wavelengths": 0.499, "birefringence_at_589_nm": 0.562, "abbe_number": 20, "onset_of_direct_absorption_at_1_per_μm_eV": 4.61, "onset_above_band_gap_eV": 0.23, "onset_of_direct_absorption_at_10_per_μm_eV": 4.65, "direct_absorption_at_589_nm_per_μm": 0, "efficiency_of_an_ideal_solar_cell_0.5_μm_thick_by_direct_absorption_percent": 0.0}, "structure": {"cell": {"a": 3.654, "b": 15.732, "c": 11.299, "beta": 91.46}, "sites": [["C", "4e", -0.0095, 0.2275, 0.1871], ["C", "4e", 0.0353, 0.5966, 0.8416], ["C", "4e", 0.1117, 0.1299, 0.7635], ["C", "4e", 0.1187, 0.2186, 0.7762], ["C", "4e", 0.1572, 0.7392, 0.9171], ["C", "4e", 0.171, 0.6508, 0.9308], ["C", "4e", 0.3202, 0.6152, 0.0367], ["H", "4e", 0.0062, 0.1592, 0.1981], ["H", "4e", 0.0508, 0.5286, 0.8555], ["H", "4e", 0.2329, 0.2456, 0.8573], ["H", "4e", 0.2615, 0.719, 0.4863], ["H", "4e", 0.4003, 0.5308, 0.2672], ["H", "4e", 0.4088, 0.0705, 0.037], ["B", "4e", 0.2724, 0.0722, 0.8657], ["O", "4e", 0.2964, 0.1066, 0.9753], ["O", "4e", 0.3915, 0.5096, 0.3484], ["N", "4e", 0.4387, 0.5856, 0.1233]], "relaxed_in": "r²SCAN+rVV10", "starting_structure": "a measured one from the Crystallography Open Database"}, "ground_state": {"method": "r²SCAN+rVV10", "program": "dft", "energy_above_hull_meV_per_atom": 244, "magnetic_order": "none"}, "notes_on_the_results": {"notes": ["Every transition is moved up by 0.75 eV, which makes the least direct gap 4.61 eV, as in HSE06. The band gap in HSE06 is 4.38 eV, and without phonons nothing is absorbed between the two.", "The transition across r²SCAN+rVV10's least direct gap, at Γ, is weak: its Kane energy 2|p|²/m is 0.64 eV, as a mean over polarisations. Several states lie at each end, and the Kane energy is summed over those at one end. The first transition at that point whose mean Kane energy is 1 eV or more lies 0.09 eV higher. But absorption is strong just above that gap, so the transition across the least direct gap doesn't describe the edge.", "Some polarisation reaches 1 per μm at 4.61 eV, and at 5.08 eV all of them do, a spread of 0.47 eV. The first polarisation lies at 43° from a and the last at 22° from a, 65° apart.", "Up to 12 eV, the mean ε₂, smoothed by 0.1 eV, has 5 peaks, of which the lowest in energy and the most prominent are 11 at 5.2 eV, 6.0 at 5.8 eV, 1.6 at 7.9 eV and 2.3 at 9.3 eV.", "The remaining notes are on the crystal's structure and ground state.", "Its volume ends 8% smaller than in the measured structure from which it began. The calculation leaves out thermal and zero-point expansion."]}, "run_times": {"this_property": ["HSE06 single point with band energies (68 atoms, 10 k-points, bands at 6 k-points): 26 s on 32 vCPUs (Intel Xeon).", "r²SCAN+rVV10 single point with independent-particle optics (68 atoms, 28 k-points, 14-point k-mesh for the optics, 268 bands, k·p interpolation between the k-points): 50 s on 16 vCPUs (Intel Xeon).", "r²SCAN+rVV10 single point with independent-particle optics (68 atoms, 28 k-points, 1 k-point for the optics, 101 empty bands): 27 s on 16 vCPUs (AMD EPYC).", "Together these used 34 vCPU-minutes."]}}